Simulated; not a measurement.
{"formula": "EuNpO3", "space_group": "Pnma", "property": "relaxed structure and formation energy", "method": {"name": "r²SCAN", "program": "dft", "known_error": "On compounds of Pa to Cm in our tests, with or without rVV10, it missed over 50 measured formation enthalpies by 0.07 to 0.08 eV per atom and 147 volumes by 2.2% on average."}, "notes": ["A learned potential took the relaxation's first steps, and DFT finished it. No distortion of lower symmetry was looked for, except any that an order of spins or orbitals brings, so the crystal may be unstable against one.", "The values with spin–orbit coupling rest on a further run, with no atom moved and the spins started along c. All the others leave it out. With Pa to Cm we haven't tested the coupling's effect on the formation energy against measurement, and it can differ much between functionals and between programs.", "The hull is built from a list of measured and predicted phases of these elements, in the same method. Most of those were relaxed by a learned potential and then loosely by DFT, which in a few left the potential's cell as it was.", "In our tests the cohesive energies of Th to Cm missed by up to 1 eV per atom.", "A label such as O1 counts that element's sites, in the structure's order.", "The relaxed crystal is itself among the listed phases, one from the Materials Project.", "r²SCAN can make the volume of a compound of divalent Eu 5% too small.", "A partly filled 5f shell has several states in r²SCAN, and a calculation can end in one that is up to 0.1 eV per atom above the lowest, with another gap and another ranking of the magnetic orders.", "The moments on neptunium are the spins alone, without the orbital moment, which opposes the spin and is usually as large or larger. The real moments on neptunium, and their order, may be quite different, or they may vanish.", "Neptunium has no stable isotope, so this crystal is radioactive.", "Its two gaps alone don't show whether spin–orbit coupling has inverted the bands.", "With spin–orbit coupling a gap in r²SCAN is usually too narrow, unless the bands are inverted, so it needn't be nearer the real one than the gap without.", "r²SCAN can choose the wrong magnetic order, or give one to a crystal that really has none."], "caution": "Some of these results are doubtful; see the notes after them.", "structure": {"cell": {"a": 6.137, "b": 8.555, "c": 5.939}, "sites": [["Eu", "4c", 0.0517, 0.25, 0.4826], ["Np", "4a", 0, 0, 0], ["O", "4c", 0.4467, 0.25, 0.6231], ["O", "8d", 0.1993, 0.5667, 0.6974]], "relaxed_in": "r²SCAN", "before_relaxation": {"source": "a calculated one from the Materials Project", "space_group": "Pnma", "cell": {"a": 6.134, "b": 8.553, "c": 5.94}, "sites": [["Eu", "4c", 0.0513, 0.25, 0.4832], ["Np", "4a", 0, 0, 0], ["O", "4c", 0.4487, 0.25, 0.6211], ["O", "8d", 0.2004, 0.5656, 0.6984]]}}, "values": {"formation_energy_eV_per_atom": -3.436, "energy_above_hull_meV_per_atom": 11, "cohesive_energy_eV_per_atom": 6.45, "band_gap_eV": 0.22, "gap_is_direct": false, "least_direct_gap_eV": 0.25, "density_g_per_cm3": 9.31, "volume_Å3_per_atom": 15.59, "magnetic_order": "ferromagnetic", "kind_of_order_is_decided_in_this_method": true, "net_moment_μB_per_formula_unit": 10.0, "formation_energy_with_spin_orbit_eV_per_atom": -3.433, "band_gap_with_spin_orbit_eV": 0.08, "dimensions_of_bonding": 3, "is_polar": false, "nearest_neighbours_Å": {"Np–O": 2.25, "Eu–O": 2.43}, "neighbours": {"Eu": "8 O (6 at 2.43 to 2.77 and 2 at 3.13 Å) [1 more O at 3.65 Å]", "Np": "6 O (2 at 2.25, 2 at 2.26 and 2 at 2.28 Å) [NpO₆ octahedron, angles 87 to 93°]", "O1": "2 Np at 2.28 Å and 2 Eu at 2.43 and 2.56 Å", "O2": "2 Np at 2.25 and 2.26 Å and 3 Eu (1 at 2.44, 1 at 2.77 and 1 at 3.13 Å)"}, "shortest_distances_of_other_pairs_Å": {"Eu–Np": 3.49}, "lowest_mixture_of_other_formulas": [{"formula": "Eu2NpO4", "space_group": "Pbam", "share_of_atoms": 0.7, "formation_energy_eV_per_atom": -3.343, "structure_is_by_analogy": true}, {"formula": "NpO2", "space_group": "Fm-3m", "share_of_atoms": 0.3, "formation_energy_eV_per_atom": -3.689, "structure_is_from": "the Materials Project"}], "energy_above_that_mixture_meV_per_atom": 11}, "notes_on_the_results": {"notes": ["One compound that might be among its lowest competing phases, Eu₅Np₃O₁₂ (structure by analogy, space group P-62m, with 20 atoms in its primitive cell), went uncalculated, so the energy above the hull may be too low.", "Through its 8 O, Eu shares faces with 2 Np, edges with 4 Eu and 4 Np, and corners with 6 Eu and 2 Np. Through its 6 O, Np shares faces with 2 Eu, edges with 4 Eu, and corners with 2 Eu and 6 Np (Np–O–Np 139 to 143°).", "The formation energy is relative to distorted bcc Eu (antiferromagnetic in r²SCAN), α-Np and O₂ molecules.", "Learned potentials relaxed some other structures of this formula and put them higher, and DFT didn't calculate them. The nearest is in space group Pm-3m, and is estimated to lie about 240 meV per atom higher.", "The band gap is indirect, from a point near k = (0.24, 0, 0) to Γ. At their nearest, the two edges' k-points lie 0.24 Å⁻¹ apart. Both edges of the gap belong to the majority spin. The least direct gap within one spin lies at Γ. r²SCAN puts europium's filled 4f states too high, so the real gap may be much wider than r²SCAN's. r²SCAN puts the filled 5f levels of neptunium too high and the empty ones too low, so the real gap may be much wider than r²SCAN's, as it was by 1.5 to 2 eV in our tests of three dioxides. Here k is in the reciprocal axes of the conventional cell."]}, "run_times": {"relaxation_and_ground_state": ["r²SCAN single point, 12 runs (20 atoms, spin-polarised): from 2.5 min to 13 min (both of those: 36 k-points, light settings) on 4 vCPUs (Intel Xeon), summing to 63 min.", "r²SCAN single point, 7 runs (spin-polarised): from 65 s (40 atoms, 18 k-points, light settings) to 6.7 min (40 atoms, 3×3×3 k-mesh, light settings) on 16 vCPUs, summing to 24 min.", "r²SCAN single point (40 atoms, 72 k-points, spin-polarised): 69 min on 32 vCPUs (Intel Xeon).", "r²SCAN relaxation, 2 runs (spin-polarised): 4.5 min (20 atoms, 72 k-points, 6 steps) and 11 min (40 atoms, 32 k-points, 7 steps) on 16 vCPUs.", "r²SCAN relaxation (40 atoms, 72 k-points, spin-polarised, 6 steps): 2.3 h on 32 vCPUs (Intel Xeon).", "r²SCAN single point, with its SCF unconverged (40 atoms, 72 k-points, spin-polarised): 26 min on 16 vCPUs (Intel Xeon).", "r²SCAN relaxation, with its SCF unconverged (40 atoms, 72 k-points, spin-polarised): 28 min on 16 vCPUs (Intel Xeon).", "r²SCAN single point with band energies, 3 runs (20 atoms, spin-polarised): from 65 s (36 k-points, bands at 20 k-points) to 2.8 min (144 k-points, bands at 12 k-points) on 16 vCPUs, summing to 5.4 min.", "r²SCAN+SOC single point with band energies, 2 runs (20 atoms, 36 k-points): 14 min (bands at 20 k-points) and 28 min (with a search for the band edges over many further k-points) on 16 vCPUs (Intel Xeon).", "Together these used 152 vCPU-hours."]}}